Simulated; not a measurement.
{"formula": "ScRh4Sn3", "space_group": "I4/mmm", "property": "electric field gradients and quadrupole couplings", "method": {"name": "r²SCAN", "program": "dft", "known_error": "In our tests on 74 crystals, 83 quadrupole couplings of various elements lay typically 10% from the measured ones, and within 25% four times in five, though small ones can be far off."}, "notes": ["The gradients are for atoms at rest. Vzz is the tensor's principal value of largest size. A coupling is the size of eQVzz/h, for the isotope's tabulated quadrupole moment Q (Stone, IAEA, INDC(NDS)-0833, 2021). A site's number counts its element's sites in the structure's order.", "Spin–orbit coupling is left out, which can move the gradients at and beside Sn. In our tests it moved some heavy elements' by next to nothing, and Bi's in Bi₂Se₃ by over half."], "caution": "Some of these results are doubtful; see the notes after them.", "structure": {"cell": {"a": 4.37, "c": 13.948}, "sites": [["Sc", "2a", 0, 0, 0], ["Rh", "8g", 0, 0.5, 0.1263], ["Sn", "2b", 0, 0, 0.5], ["Sn", "4e", 0, 0, 0.2484]], "relaxed_in": "r²SCAN", "starting_structure": "a calculated one from the Alexandria database"}, "values": {"sites": {"Sc": {"Vzz_1e21_V_per_m2": -0.84, "asymmetry": 0.0, "Vzz_axis": "along c", "isotope": "45Sc", "quadrupole_coupling_size_MHz": 4.44, "highest_NQR_line_MHz": 0.952}, "Rh": {"Vzz_1e21_V_per_m2": -0.61, "asymmetry": 0.67}, "Sn1": {"Vzz_1e21_V_per_m2": 3.95, "asymmetry": 0.0}, "Sn2": {"Vzz_1e21_V_per_m2": -8.23, "asymmetry": 0.0}}}, "ground_state": {"method": "r²SCAN", "program": "dft", "energy_above_hull_meV_per_atom": 97, "magnetic_order": "none"}, "notes_on_the_results": {"notes": ["At Rh, Sn1 and Sn2, a coarser mesh of k-points may change the gradient by up to a quarter, or by 0.04 × 10²¹ V/m² where it is small."]}, "run_times": {"this_property": ["r²SCAN single point with electric field gradients (8 atoms, 3,087 k-points): 8 s on 16 vCPUs (AMD EPYC).", "r²SCAN single point with electric field gradients (8 atoms, 1,728 k-points): 57 s on 4 vCPUs (Intel Xeon).", "Together these used 5.9 vCPU-minutes."]}}